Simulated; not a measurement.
{"formula": "Na3AsSe3", "space_group": "P2_13", "property": "spin–orbit splittings at the band edges", "method": {"name": "r²SCAN with spin–orbit coupling", "program": "dft", "known_error": "In our tests on 11 semiconductors with no atom heavier than tellurium, r²SCAN's split-off energies were typically 5% under the measured ones (in Carrier and Wei, arXiv:cond-mat/0403409), while its gaps are usually too narrow, and its spin splittings have had only one test against measurement (Sakano et al., arXiv:1205.3005)."}, "notes": ["The bands, and so the gap, were made self-consistent with spin–orbit coupling, with no atom moved.", "Coordinates of k are in the reciprocal axes of the conventional cell.", "The remaining notes are on the crystal's structure and ground state.", "The gap in r²SCAN+rVV10 is typically 20 to 30% too narrow, by our tests."], "structure": {"cell": {"a": 8.814}, "sites": [["Na", "4a", 0.0829, 0.0829, 0.0829], ["Na", "4a", 0.3142, 0.3142, 0.3142], ["Na", "4a", 0.8231, 0.8231, 0.8231], ["As", "4a", 0.5294, 0.5294, 0.5294], ["Se", "12b", -0.0006, 0.2294, 0.3884]], "relaxed_in": "r²SCAN+rVV10", "starting_structure": "a calculated one from the Materials Project"}, "values": {"r²SCAN_gap_without_the_coupling_eV": 2.36, "r²SCAN_gap_with_the_coupling_eV": 2.29, "valence_top_at": "near k = (0.17, 0.17, 0.17)", "conduction_bottom_at": "near k = (0.37, 0.37, 0.37)", "valence_spin_splitting_meV": 61, "conduction_spin_splitting_meV": 13}, "ground_state": {"method": "r²SCAN+rVV10", "program": "dft", "energy_above_hull_meV_per_atom": 0, "magnetic_order": "none"}, "notes_on_the_results": {"notes": ["Without the coupling, neither edge is a threefold level that lies clear of the other bands, so no split-off energy is given.", "Spins at the valence edge: the band's two branches lie 61 meV apart. The edge is a valley away from the k-points at which time reversal makes them meet, so it has no linear coefficient.", "Spins at the conduction edge: the band's two branches lie 13 meV apart. The edge lies 0.154 Å⁻¹ from R, where time reversal makes them meet, and 58 meV lower than the band there. That is more than the splitting, so the edge has been moved by something else, and no linear coefficient describes it."]}, "run_times": {"this_property": ["r²SCAN single point (28 atoms, 3×3×3 k-mesh): 18 s on 4 vCPUs (AMD EPYC 9R14).", "r²SCAN single point (28 atoms, 54 k-points): 35 s on 4 vCPUs (AMD EPYC).", "r²SCAN single point with band energies, 2 runs (28 atoms, 3×3×3 k-mesh): 24 s (bands at 33 k-points) and 37 s (bands at 41 k-points) on 16 vCPUs (AMD EPYC).", "r²SCAN+SOC single point with band energies (28 atoms, 3×3×3 k-mesh, with a search for the band edges over many further k-points): 2.3 min on 16 vCPUs (AMD EPYC).", "Together these used 57 vCPU-minutes."]}}